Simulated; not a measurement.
{"formula": "SrFeO3", "space_group": "C2/m", "property": "orbital make-up of the electronic states", "method": {"name": "r²SCAN+U (U = 2.5 eV on Fe), with Löwdin's projections of the states", "program": "our DFT code", "known_error": "In our tests on eleven compounds of Cr to Ni, VASP's U, which acts on other orbitals than our DFT code's, gave the d states 1 to 9 points more of the valence edge, in one made the lowest empty state another band's, and moved the d states' centre up by up to 0.4 eV and the anion's p down by up to 0.6 in the five where those were compared, while another choice of orbitals often changes a share by 10 to 60% of itself."}, "notes": ["Our DFT code projects the states on free atoms' orbitals, made orthogonal by Löwdin's method, and our own script averages over energy, so counts and shares are approximate.", "A shell's centre is the mean energy of the middle 80% of its filled states, over all its element's atoms, and its marks are the means around their 10% and 90% points. Its count includes its share of the bonds, so a formally empty shell has one too.", "What a shell has below the lowest energy that is counted, as in the 2s bands of N, O and F, is left out, so its count can be short.", "Energies are from the Fermi level, and states are counted down to −12 eV. A shell may have gaps between its marks, so its centre is a mean and needn't be a level. Weight in a distant band can pull a mark far out, and the centre too.", "The U lowers the filled states of the shell that it acts on and raises the empty ones, so these figures depend on its size.", "Densities of states are of both spins, and are converged to about 5%, except beside narrow peaks and in dips. Those at the Fermi level are averaged over about 0.1 eV, so beside a steep edge they take in its tail.", "The rest of the states lies in shells that aren't named, such as most elements' outer s, or in no orbital, as between the atoms. Most metals' empty p shells aren't projected on, so their neighbours' counts and shares take in part of that weight.", "The empty d shell of Sr is projected on for the shares, and not for the counts.", "The d shell of Sr is wide enough to take in part of the neighbours' states, so its weight at the Fermi level can be too high.", "The remaining notes are on the crystal's structure and ground state.", "r²SCAN+U can choose the wrong magnetic order, or give one to a crystal that really has none."], "caution": "The crystal's structure or ground state is in some doubt; see the notes after the results.", "structure": {"cell": {"a": 9.487, "b": 5.478, "c": 13.625, "beta": 90.99}, "sites": [["Sr", "4i", 0.0029, 0, 0.2524], ["Sr", "4i", 0.3316, 0, 0.4097], ["Sr", "4i", 0.3387, 0, 0.0897], ["Fe", "2a", 0, 0, 0], ["Fe", "2c", 0, 0, 0.5], ["Fe", "4i", 0.3266, 0, 0.8454], ["Fe", "4i", 0.3374, 0, 0.6569], ["O", "4i", 0.1501, 0, 0.9075], ["O", "4i", 0.1819, 0, 0.5731], ["O", "4i", 0.4864, 0, 0.7518], ["O", "8j", 0.0734, 0.254, 0.4133], ["O", "8j", 0.0958, 0.2472, 0.0755], ["O", "8j", 0.2448, 0.2688, 0.2601]], "relaxed_in": "r²SCAN+U (U = 2.5 eV on Fe)", "starting_structure": "a calculated one from the Alexandria database"}, "values": {"filled_shells": {"Fe 3d": {"electrons_per_atom": 5.6, "centre_eV": -6.2, "lower_mark_eV": -7.7, "upper_mark_eV": -2.6}, "O 2p": {"electrons_per_atom": 5.1, "centre_eV": -2.97, "lower_mark_eV": -5.9, "upper_mark_eV": -1.2}}, "states_at_the_fermi_level_per_eV_per_atom": 0.064, "mean_states_per_eV_per_atom_in_ranges_from_the_fermi_level": {"−1.5 to 0 eV": 0.41, "−0.3 to 0 eV": 0.11, "0 to 0.3 eV": 0.071, "0 to 1.5 eV": 0.23}, "shares_at_the_fermi_level_percent": {"O 2p": 73, "Fe 3d": 23, "Sr 4d": 1, "the rest": 3}, "states_at_the_fermi_level_per_eV_per_atom_of_its_element": {"Sr 4d": 0.005, "Fe 3d": 0.072, "O 2p": 0.078}}, "ground_state": {"method": "r²SCAN+U", "program": "our DFT code", "energy_above_hull_meV_per_atom": 24, "magnetic_order": "ferrimagnetic"}, "notes_on_the_results": {"notes": ["Within 1.5 eV of the Fermi level the density of states, per eV and atom and averaged over about 0.1 eV, is highest (1.08) at the lower end of that range. Within 1.5 eV of the Fermi level it is lowest (0.047) at +0.10 eV.", "The remaining notes are on the crystal's structure and ground state.", "The crystal lies 24 meV per atom above another structure of this formula, one from the Materials Project in space group Pm-3m.", "The electrons with a U may settle in several states, and this is the lowest that a search found in this cell.", "The crystal comes out as a metal with its U, which suits insulators: a U favours moments, and an order of charges or orbitals that would open a gap can be missed."]}, "run_times": {"this_property": ["Our DFT code, r²SCAN+U single point with density of states, 2 runs (30 atoms, 192 k-points, 980-point k-mesh for the density of states, spin-polarised): 3.2 to 3.4 min each on 16 vCPUs (AMD EPYC).", "Of these, the runs added for the analysis of the shells (methods run: r²SCAN+U) used 54 vCPU-minutes.", "Of these, the runs added for the analysis of the Fermi level (methods run: r²SCAN+U) used 51 vCPU-minutes.", "A calculation may also rest on runs that weren't added for it."]}}